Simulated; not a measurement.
{"formula": "Pb4ZrTi3O12", "space_group": "I4mm", "property": "vacancy", "of": {"defect": "O vacancy", "site": ["O", "8d", 0.2482, 0, 0.8185], "charge": 0}, "method": {"name": "r²SCAN supercell, relaxed in a fixed cell", "program": "dft", "known_error": "In 25 pure metals the vacancy's energy was 0.3 eV from the measured one on average and up to 1.1 eV off, and O's in twelve oxides 0.8 eV and up to 1.9; no alloy or metallic compound was checked, and of magnetic compounds only two oxides, whose O vacancies were 0.3 and 0.9 eV too high."}, "notes": ["It is in a supercell of 80 atoms that repeats every 11.1 Å.", "In the compound the chemical potential of O is at most its element's, and wherever it is lower, the vacancy costs less by as much.", "Only the neutral defect was calculated, though in a crystal with a gap a charged one may cost less.", "An element's sites are numbered in the order in which the structure lists them.", "The values leave out spin–orbit coupling.", "The remaining notes are on the crystal's structure and ground state.", "The gap in r²SCAN is typically 20 to 30% too narrow, by our tests."], "structure": {"cell": {"a": 7.869, "c": 8.669}, "sites": [["Pb", "8c", 0.241, 0.241, 0], ["Zr", "2a", 0, 0, 0.2853], ["Ti", "2a", 0, 0, 0.7703], ["Ti", "4b", 0, 0.5, 0.2744], ["O", "2a", 0, 0, 0.0594], ["O", "2a", 0, 0, 0.5675], ["O", "4b", 0, 0.5, 0.0734], ["O", "8d", 0.2482, 0, 0.8185], ["O", "8d", 0.2601, 0, 0.3261]], "relaxed_in": "r²SCAN", "starting_structure": "an ordered model of a disordered alloy, made by putting other elements into a structure from the Materials Project or the Crystallography Open Database and relaxing it with the learned potential PET-OMat"}, "values": {"formation_energy_with_its_atom_put_in_its_element_eV": 5.13, "the_same_with_no_atom_moved_eV": 5.5, "element_as": "O₂ molecules", "change_of_net_moment_muB": 0.0}, "ground_state": {"method": "r²SCAN", "program": "dft", "energy_above_hull_meV_per_atom": 17, "magnetic_order": "none"}, "notes_on_the_results": {"notes": ["Of the sites that DFT relaxed, the cheapest is O4.", "Relaxing moves the nearest atoms: 2 Ti by 0.17 Å outwards on average. The only distance that shortens by 0.4 Å or more, to under 3.6 Å, is Pb–Pb, from 3.79 to 3.38 Å.", "The crystal's gap in r²SCAN is 2.42 eV, and the vacancy leaves 2.0 electrons in it, about 1.5 eV above the valence band.", "A learned potential (PET-OMat) gave DFT its first guesses, and found no other low minimum by pushing the atoms around this vacancy. Also relaxed: O3 from its first guess, 0.23 eV higher (its largest move is Ti's 0.69 Å, its shortest new contact is O–Ti at 1.86 Å and its highest filled level lies about 2.7 eV above the valence band); O5, 0.35 eV higher (its largest move is Pb's 0.20 Å and its highest filled level lies about 1.4 eV above the valence band); O1, 0.35 eV higher (its largest move is Zr's 0.23 Å and its highest filled level lies about 1.8 eV above the valence band); O3 from the undistorted crystal, 0.40 eV higher; O2, 0.74 eV higher."]}, "run_times": {"this_property": ["The learned potential PET-OMat, relaxations of a supercell with a vacancy (79 atoms, 5 defect positions): 78 s on 16 vCPUs (AMD EPYC).", "r²SCAN relaxation in a fixed cell, 8 runs (2×2×2 k-mesh): from 33 s (80 atoms, 5 steps) to 3.2 min (79 atoms, spin-polarised, 16 steps) on 16 vCPUs (AMD EPYC), summing to 8.8 min.", "r²SCAN single point, 16 runs (79 atoms): from 20 s (2×2×2 k-mesh) to 73 s (2×2×2 k-mesh, spin-polarised) on 16 vCPUs (AMD EPYC), summing to 11 min.", "r²SCAN single point, 4 runs: from 10 s (20 atoms, 32 k-points) to 84 s (79 atoms, 2×2×2 k-mesh) on 4 vCPUs, summing to 3.3 min.", "Together these used 5.7 vCPU-hours.", "Its runs, timed or not, include those on the perfect crystal, but not any shared ones behind its element's energy."]}}